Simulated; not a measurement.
{"step": "AlH2* → AlH* + H*", "face": "CoAl(110)", "about": "Part of a network of reactions for the thermal atomic layer deposition of CoAl on itself. The slab was cut from the crystal at rev-vdW-DF2's lattice (a = 2.839 Å), and is 6.2 Å thick, with its lowest 50% of atoms held and Al and Co outermost. It's the face that NiAl and RhAl have lowest in rev-vdW-DF2, and its surface energy is 5% above that of CoAl's own lowest, (210), at the middle of the film's range of chemical potentials. In rev-vdW-DF2's tests of this slab with Cl, CO and an adatom, a finer k-mesh than the energies' moved an energy of adsorption by up to 0.02 eV (0.8%), a wider cell (where the site was the same) by 0.006 eV (0.3%), and more held layers by 0.04 eV (1.9%), where the percentages are of those energies' mean size. The clean slab has no moment in rev-vdW-DF2, but r²SCAN+rVV10 has a magnetic state that is 41 meV an atom lower, which isn't used.", "method": "Plane-wave PAW DFT in our DFT code. rev-vdW-DF2 made the structures and vibrations, from starts that learned potentials proposed, and r²SCAN+rVV10, optB88-vdW and RPBE are single points on those structures. optB88-vdW is close kin to rev-vdW-DF2, so their agreement shows little, and RPBE has no dispersion, so it binds large fragments too weakly. A star marks what is adsorbed. Each fragment is alone in its cell on a clean face, where a film that grows is crowded and rough. Energies are electronic, with no zero-point energy unless they say so. The slab is Al32Co32, with its lowest 32 atoms held, in a cell of 0.91 nm² by 22.5 Å, with a dipole correction. Its k-mesh is 2×2 shifted for structures and 3×3 shifted for energies, which are extrapolated from a Gaussian smearing of 0.2 eV. Each energy had a search for lower electronic states. rev-vdW-DF2's also tested for a magnet, and the other methods have spin only where it found one. Wavenumbers are with the slab held still, so by the reduced mass the stretch of a bond to one of its atoms is too low, by up to about half where that atom is much the lighter. Reactants and products are each at their lowest found, and apart, from runs that aren't among those timed here. Atoms count as bonded within 1.22 times the sum of their covalent radii plus 0.1 Å, and hollows of different stacking aren't told apart.", "search": "The learned potential PET-MAD began 18 scans and 40 guesses with the bonds half made, and refined the lowest, which it also tried at 24 other places. Another learned potential climbed from 32 copies of the lowest tops. DFT tried 1 of the lowest paths, and a lower one may exist. Moves between sites and conformers are taken to be faster than the step. One calculator jumped between all these structures, which is the likely cause of any warning on its trajectory's energy.", "known_errors": ["Against 15 barriers of small molecules on Ru, Rh, Ir and NiAl, derived from measurements (three are those of functionals that match molecular beams, one of them RPBE), the mean absolute error was 0.41 eV (46% of the mean size) in rev-vdW-DF2, 0.50 (55%) in r²SCAN+rVV10, 0.35 (39%) in optB88-vdW and 0.16 (18%) in RPBE. On average rev-vdW-DF2 put the 7 from the gas 0.56 eV (77%) too low, the 5 splittings on the surface 0.29 eV (31%) too low and the 3 recombinations 0.28 eV (22%) too high. In rev-vdW-DF2, 29 differences between them of over 0.2 eV (0.87 on average) were 58% off, and 86% had the right sign. So rev-vdW-DF2 missed our pass mark (0.2 eV and 25%, with differences under 50% off and 85% right in sign). RPBE met it. Trends between faces are barely tested. No measured case had a halogen, a precursor or a large ligand, or was on Mo or a silicide.", "In all 26 whole reactions that were checked against tabulated enthalpies (of metal halides, carbonyls and RuO₄), all four methods put the way from the gaseous precursor to the film too far uphill, by a mean 1.6 to 1.9 eV a molecule (47% to 57% of the mean size). Their spread doesn't show this error, and how it's shared among the steps is unknown.", "A random 162 steps were searched again on PET-MAD alone, about three times as hard and from another seed. In rev-vdW-DF2 its top was over 0.1 eV lower (about 14% of a typical barrier) in 24, and that much higher in 11. Only 10 of the lower ones were converged saddles that lead to the products, and those were at most 0.5 eV lower.", "As a test of the program alone, VASP made r²SCAN+rVV10 single points on the same structures for 1099 steps of smaller fragments without spin. Its barriers differed from our DFT code's by a mean 0.004 eV (0.6% of their mean size), and by at most 0.03."], "outcome": "The top is a saddle that was converged on DFT's forces, with a negative curvature along its mode. DFT relaxations from its two sides gave the structures before and after it. Those could stop at 0.05 eV/Å, so either may be a shelf and no true minimum.", "top_above_the_reactants_eV": {"rev-vdW-DF2": 0.03, "r²SCAN+rVV10": 0.04, "optB88-vdW": 0.04, "RPBE": 0.04, "range": "0.01 eV, of values near zero (0.01 eV without RPBE)"}, "reaction_energy_eV": {"rev-vdW-DF2": -0.11, "r²SCAN+rVV10": -0.08, "optB88-vdW": -0.09, "RPBE": -0.09, "range": "0.03 eV, of values near zero (0.03 eV without RPBE)", "signs": "agree"}, "rates": {"about": "By transition-state theory, at kT/h over the highest in free energy of the top and the two sides, with no tunnelling, diffusion or count of equivalent paths. Where two fragments meet, a constant is per site, and is to be multiplied by both coverages. The adsorbate's atoms vibrate harmonically on a rigid slab, with imaginary modes and those under 50 cm⁻¹ raised to that, which understates the entropy of what is loosely bound.", "°C": [200, 300, 400], "forward": "In every method its free energy only falls, so it's at the theory's ceiling of kT/h, about 1e13 per s.", "backward": {"rev-vdW-DF2_zero_point_change_to_the_top_eV": -0.03, "rev-vdW-DF2_prefactor_over_the_top_at_300_°C_per_s": "1.4e+13", "log10_rate_constant_per_s": {"rev-vdW-DF2": [11.6, 11.9, 12.2], "r²SCAN+rVV10": [12.0, 12.2, 12.4], "optB88-vdW": [11.8, 12.1, 12.3], "RPBE": [11.8, 12.1, 12.3], "range": [0.4, 0.3, 0.2], "range_without_RPBE": [0.4, 0.3, 0.2]}}}, "in_rev-vdW-DF2": {"apart": {"AlH2*": "Al to 2 Al and 2 Co; H to 1 Co", "AlH*": "Al to 2 Al and 2 Co", "H*": "H to 2 Co"}, "along_the_path": {"before": {"eV_against_the_top_on_the_structures_mesh": -0.02, "parting_Al1–H2_Å": 1.97, "bonded": "Al to 2 Al and 2 Co; H to 1 Co"}, "top": {"eV_against_the_top_on_the_structures_mesh": 0.0, "parting_Al1–H2_Å": 2.32, "bonded": "Al to 2 Al and 2 Co; H to 1 Co"}, "after": {"eV_against_the_top_on_the_structures_mesh": -0.14, "parting_Al1–H2_Å": 3.02, "bonded": "Al to 2 Al and 2 Co; H to 2 Co"}}, "at_the_top": {"bonds_to_the_slab_Å": {"Al1–Co(s)": [2.34, 2.37], "Al1–Al(s)": [2.78, 2.78], "H2–Co(s)": [1.53]}, "own_bonds_Å": {"Al1–H3": 1.59}, "bader_charge_e": 0.64, "bader_charges_e": {"Al1": 1.61, "H2": -0.28, "H3": -0.69}, "work_function_eV": {"clean": 5.0, "with_it": 4.98}, "d_band_centre_of_the_bonded_atoms_when_clean_eV": -0.72, "largest_move_of_a_slab_atom_Å": 0.12, "wavenumbers_cm-1": "402i 143 158 166 321 400 467 1750 1875", "structure_Å": "Al1 0.00 0.00 1.77; H2 -1.40 -1.77 1.23; H3 -0.06 -0.07 3.35; Al(s) -1.70 1.19 -0.09; Al(s) 1.69 -1.21 -0.08; Co(s) 0.79 1.11 -0.14; Co(s) -0.85 -1.21 -0.09"}}, "run_times": ["a search for a fragment's poses with the learned potential PET-MAD (67 atoms): 166 s on 16 vCPUs (AMD EPYC).", "a search for a step's saddles with the learned potential PET-MAD (67 atoms): 485 s on 16 vCPUs (AMD EPYC).", "rev-vdW-DF2 search for a saddle and its ends in our DFT code, with the learned potential PET-MAD choosing the steps (67 atoms): 221 s on 16 vCPUs (AMD EPYC).", "rev-vdW-DF2 relaxation of a slab in our DFT code (64 atoms): 17 s on 16 vCPUs (AMD EPYC).", "rev-vdW-DF2 single point on a slab in our DFT code, with a search for lower electronic states, 3 runs (64 to 67 atoms): 11 to 474 s each on 16 vCPUs (AMD EPYC).", "r²SCAN+rVV10 single point on a slab in our DFT code, with a search for lower electronic states, 2 runs (64 to 67 atoms): 62 to 106 s each on 16 vCPUs (AMD EPYC).", "optB88-vdW single point on a slab in our DFT code, with a search for lower electronic states, 2 runs (64 to 67 atoms): 23 to 40 s each on 16 vCPUs (AMD EPYC).", "RPBE single point on a slab in our DFT code, with a search for lower electronic states, 2 runs (64 to 67 atoms): 15 to 28 s each on 16 vCPUs (AMD EPYC).", "searches for saddles and their ends with a learned potential, and not DFT (67 atoms): 11 s on one shared H100.", "rev-vdW-DF2 force constants of an adsorbate by finite differences in our DFT code (67 atoms): 172 s on 16 vCPUs (AMD EPYC)."]}